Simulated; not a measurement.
{"title": "HF adding across the Si–N back bond of (*NH)(*O)₂SiF, on α-cristobalite SiO₂(101) with 4.9 single silanols per nm²", "sort": "addition across a back bond", "process": "chemical etching, by neutral molecules or atoms in a vacuum, with no ions, light or solvent", "equation": "(*NH)(*O)₂SiF + HF(g) → (*O)₂SiF₂···*NH₂", "notation": "A star marks an atom that is bound to the rest of the solid, a dot a dangling bond, and (g) one molecule or atom in the gas.", "surface": "α-cristobalite SiO₂(101) with 4.9 single silanols per nm². NH took the place of one of the O atoms that bind the reacting atom to the solid. On the reacting Si atom, F took the place of OH.", "molecules": ["HF, hydrogen fluoride"], "series": [{"series": "A molecule breaks one of a surface atom's bonds (the proton's relay: none; the surface: α-cristobalite SiO₂(101) with 4.9 single silanols per nm²; the site: 1; the bond: to *NH (a back bond); the atom's end groups: F; the atom's bonds to the solid: 3; the atom's replaced neighbours: 1 NH)", "what_changes": "the etchant", "here": "HF"}, {"series": "A molecule breaks one of a surface atom's bonds (the etchant: HF; the surface: α-cristobalite SiO₂(101) with 4.9 single silanols per nm²; the site: 1; the bond: to *NH (a back bond); the atom's end groups: F; the atom's bonds to the solid: 3; the atom's replaced neighbours: 1 NH)", "what_changes": "the proton's relay", "here": "none"}, {"series": "A molecule breaks one of a surface atom's bonds (the etchant: HF; the proton's relay: none; the surface: α-cristobalite SiO₂(101) with 4.9 single silanols per nm²; the site: 1; the atom's end groups: F; the atom's bonds to the solid: 3; the atom's replaced neighbours: 1 NH; the kind of bond: one to the solid)", "what_changes": "the bond", "here": "to *NH (a back bond)"}, {"series": "A molecule breaks one of a surface atom's bonds (the etchant: HF; the proton's relay: none; the surface: α-cristobalite SiO₂(101) with 4.9 single silanols per nm²; the site: 1; the atom's end groups: F; the atom's bonds to the solid: 3; the kind of bond: one to the solid)", "what_changes": "the atom's replaced neighbours, and where an atom has unlike bonds the one that breaks", "here": "1 NH, bond to *NH (a back bond)"}], "method": {"slab": "The slab was cut from the bulk crystal, with two sheets of tetrahedra. Its lowest layers are held at the bulk's places, and their cut bonds are capped with H. Its top was annealed with the learned potential PET-MAD-S 1.6, and r²SCAN+rVV10 then chose among several forms. For this record DFT relaxed all but the 40 held atoms of the slab's 112 (Si₃₂NH₁₆O₆₂F), in a periodic cell of 12.86 by 12.86 Å at 99° (1.63 nm²) that is 22.5 Å high.", "dft": "Plane-wave PAW DFT, with a cutoff of 570 eV (around which the plane waves fade out), the Γ point alone, Gaussian smearing of 0.01 eV and a dipole correction. Each gas is one molecule in a box, at the same cutoff. Structures were converged on r²SCAN+rVV10's own forces, to 0.03 eV/Å unless a doubt says otherwise, by our optimiser, in which a learned potential only chooses the next point. Each energy is then a single point with a search for lower electronic states, magnetic ones included. The values in HSE06-D3(BJ), rev-vdW-DF2, RPBE and ωB97M-V are such single points on r²SCAN+rVV10's structures, and not those methods' own minima or saddles. RPBE has no dispersion term, so can put a state that dispersion binds, as it does a large adsorbed molecule, far too high.", "search": "Paths were searched with the potential PET-MAD (PET-MAD-S 1.6, learned from r²SCAN without spin), with D3(BJ) added. From 1 choice of reacting atoms it relaxed 151 poses with the bonds half made, tried to climb from 1 of them to saddles, and drove the bonds from 16 other starts, and found 17 paths, repeats included. 2 of the lowest paths were then tried in DFT. The record gives one that runs downhill from the gas if there is one, and otherwise the lowest, preferring those without side reactions. Each saddle has a negative curvature in DFT, and was followed down on both sides. A lower path, or another reaction altogether, may exist. Any barrier between the gas and the path's start wasn't searched for in DFT. Beside those counts, a second search from 21 new starts, with another learned potential, offered DFT one further path. The lowest product was also sought by a second search, from new starts. DFT also relaxed an adsorbed form that an earlier search had met on this surface, for this step or another. That gave the adsorbed complex.", "clusters": "A value “on a cluster” is the slab's in ωB97M-V, plus the named method's less ωB97M-V's on H7F2NO2Si2, which is cut from each structure around the reacting atoms, with H on its 5 cut bonds. A gas is its own cluster. Those runs are the DFT code's, all-electron and scalar-relativistic, with the functionals in x2c-TZVPPall with added diffuse functions, and with no counterpoise correction. CCSD(T) is on restricted Hartree–Fock orbitals, with a frozen core and frozen natural orbitals, in x2c-TZVPPall, and MP2 adds the step to x2c-QZVPPall with diffuse functions, without extrapolating. Whatever the cluster leaves out, such as most of a molecule's binding by dispersion, stays the hybrid's. As a test of the cut, the change from r²SCAN+rVV10 to ωB97M-V in the barrier differs by 0.05 eV between cluster and slab, or 4% of that value. The lowest product has a cluster of its own, around its reacting atoms and any other changed bonds, which is cut from the surface before the step too. No test of that cut is given.", "zero_point_terms": "They are harmonic, from the vibrations of 9 atoms at and around the reacting bonds, with all the others held.", "warnings": "The optimiser's points go through the program's interface for dynamics, which can warn of a trajectory's energy whenever the search jumps to an unrelated structure. A real change of electronic state at a given structure shows against its single point, and is then listed as a doubt."}, "known_errors": ["Where 17 saddles from the same search were set against experiments, mostly for small molecules on silicon and metals, r²SCAN+rVV10's energy from the gas was off by 0.38 eV on average (70% of their mean size), and too low in 16. Against seven measured activation energies of eliminations from silanes, halodisilanes and germanes in the gas, r²SCAN+rVV10 with zero-point terms was off by 0.18 eV on average (8%), and missed our mark on the changes between like reactions (0.28 eV off, or about 100% of their mean size). On those molecules ωB97M-V (7%) and CCSD(T) (5%) met our marks. The highest step of one atom's removal didn't predict the measured activation energies of eight whole etches of Si and SiO₂, and missed our mark. Three of those, all by halogens or their atoms, had a stage for which no path to a stable product was found, and the other five were off by 0.8 eV on average (about 80%).", "In a random 44 steps with a whole barrier, a harder search from another seed moved that by a mean 0.04 eV (3%), and lowered no highest saddle by over 0.05 eV, but in two it found only a barrier 0.3 or 0.5 eV (5 or 48%) higher. Of eight with a partial or stray path, it lowered one by 1.05 eV (75% of those barriers' mean). Of 11 with no barrier, it gave a saddle in one. ", "Energies are electronic ones, extrapolated to no smearing, with no zero-point, thermal or entropy terms and no spin–orbit coupling. They hold for this slab and coverage, and the slab's size wasn't varied for this case."], "reacting_bonds": {"mechanism_searched": "The reacting Si atom gains F, and its N gains H. The learned potential found no product in which those two stay apart, so they may keep a dative bond (···).", "site_and_mechanism": "directly", "bonds_to_form": ["Si81–F113", "N85–H114"], "bonds_to_break": ["F113–H114"], "bonds_free_to_break_or_stay": ["Si81–N85"]}, "outcome": "One saddle was found on the path.", "values": [{"quantity": "barrier", "definition": "The energy of the saddle less that of the adsorbed complex. The path itself starts 0.36 eV above the latter, and no barrier between those two was calculated.", "eV": {"r²SCAN+rVV10": 1.2, "CCSD(T) on a cluster": 1.41, "HSE06-D3(BJ)": 1.27, "rev-vdW-DF2": 1.16, "RPBE": 1.18, "ωB97M-V": 1.3}, "agreement": "The slab's 4 methods with dispersion span 0.14 eV, or 12% of r²SCAN+rVV10's value.", "zero_point_term_to_add_eV": {"r²SCAN+rVV10": -0.06}}, {"quantity": "saddle's energy from the gas", "definition": "The energy of the saddle less that of the reactants apart. It's negative where the saddle lies below the gas's level.", "eV": {"r²SCAN+rVV10": 0.52, "CCSD(T) on a cluster": 0.8, "HSE06-D3(BJ)": 0.65, "rev-vdW-DF2": 0.53, "RPBE": 0.81, "ωB97M-V": 0.68}, "agreement": "The slab's 4 methods with dispersion agree on the sign, and span 0.16 eV, or 31% of r²SCAN+rVV10's value. RPBE, without dispersion, has the same sign as r²SCAN+rVV10.", "zero_point_term_to_add_eV": {"r²SCAN+rVV10": 0.02}}, {"quantity": "reverse barrier", "definition": "The energy of the saddle less that of the path's end.", "eV": {"r²SCAN+rVV10": 1.06, "CCSD(T) on a cluster": 1.17, "HSE06-D3(BJ)": 1.0, "rev-vdW-DF2": 0.89, "RPBE": 0.68, "ωB97M-V": 1.11}, "agreement": "The slab's 4 methods with dispersion span 0.22 eV, or 21% of r²SCAN+rVV10's value.", "zero_point_term_to_add_eV": {"r²SCAN+rVV10": -0.15}}, {"quantity": "adsorption energy", "definition": "The energy of the adsorbed complex less that of the reactants apart. It's negative where the gas binds, before it reacts. Only places near the reacting sites were searched.", "eV": {"r²SCAN+rVV10": -0.68, "CCSD(T) on a cluster": -0.61, "HSE06-D3(BJ)": -0.62, "rev-vdW-DF2": -0.62, "RPBE": -0.36, "ωB97M-V": -0.62}, "agreement": "The slab's 4 methods with dispersion agree on the sign, and span 0.06 eV, or 9% of r²SCAN+rVV10's value. RPBE, without dispersion, has the same sign as r²SCAN+rVV10.", "zero_point_term_to_add_eV": {"r²SCAN+rVV10": 0.08}}, {"quantity": "reaction energy", "definition": "The energy of the path's end less that of the reactants apart. It's negative where the step releases energy. The product is the minimum in which this path ends, and may not be the lowest.", "eV": {"r²SCAN+rVV10": -0.53, "CCSD(T) on a cluster": -0.37, "HSE06-D3(BJ)": -0.36, "rev-vdW-DF2": -0.35, "RPBE": 0.14, "ωB97M-V": -0.42}, "agreement": "The slab's 4 methods with dispersion agree on the sign, and span 0.18 eV, or 34% of r²SCAN+rVV10's value. RPBE, without dispersion, has the opposite sign to r²SCAN+rVV10.", "zero_point_term_to_add_eV": {"r²SCAN+rVV10": 0.16}}, {"quantity": "reaction energy to the lowest product found", "definition": "The same equation's energy, to the lowest product of a separate search over sites and conformers, which a learned potential proposed and DFT relaxed. No path to that product was calculated. This case's series take this value. Its route or site: directly. In it Si81 is bonded to F113, O57, O78, F112 and N85; N85 is bonded to H111, H114, Si61 and Si81; F113 is bonded to Si81; H114 is bonded to N85.", "eV": {"r²SCAN+rVV10": -0.62, "CCSD(T) on a cluster": -0.44, "HSE06-D3(BJ)": -0.46, "rev-vdW-DF2": -0.45, "RPBE": 0.01, "ωB97M-V": -0.51}, "agreement": "The slab's 4 methods with dispersion agree on the sign, and span 0.17 eV, or 27% of r²SCAN+rVV10's value."}], "rate_constants": {"about": "log₁₀ of rates in s⁻¹ over one saddle at one site, by harmonic transition-state theory. Each takes its method's energies, and r²SCAN+rVV10's quantum vibrations of the atoms that the zero-point terms cover, with those under 50 cm⁻¹ raised to that. The spread is that of the methods with dispersion. It isn't the whole error, since tunnelling, other paths, anharmonic motion and the other atoms' entropy are left out. None is given where a barrier is too low for the theory, or from a molecule that the method binds by under 3kT. They haven't been checked against measurements, and aren't rates of growth or etching.", "tables": [{"of": "From the gas over the saddle. It's for a free site and an ideal gas at 1 Torr, and holds while adsorbed molecules mostly desorb again. None is given where they would mostly fill the site.", "rates": [{"celsius": 25, "log10_per_second": {"r²SCAN+rVV10": null, "CCSD(T) on a cluster": -10.9, "HSE06-D3(BJ)": -8.3, "rev-vdW-DF2": -6.4, "RPBE": -11.2, "ωB97M-V": -9.0}}, {"celsius": 250, "log10_per_second": {"r²SCAN+rVV10": -2.6, "CCSD(T) on a cluster": -5.2, "HSE06-D3(BJ)": -3.8, "rev-vdW-DF2": -2.7, "RPBE": -5.4, "ωB97M-V": -4.1}, "spread_in_decades": 2.6}, {"celsius": 600, "log10_per_second": {"r²SCAN+rVV10": -0.6, "CCSD(T) on a cluster": -2.2, "HSE06-D3(BJ)": -1.3, "rev-vdW-DF2": -0.6, "RPBE": -2.3, "ωB97M-V": -1.5}, "spread_in_decades": 1.6}]}, {"of": "From the adsorbed complex over the saddle. The molecule can desorb instead, so this doesn't rank gases by how readily they react.", "rates": [{"celsius": 25, "log10_per_second": {"r²SCAN+rVV10": -7.1, "CCSD(T) on a cluster": -10.5, "HSE06-D3(BJ)": -8.2, "rev-vdW-DF2": -6.3, "RPBE": -6.6, "ωB97M-V": -8.8}, "spread_in_decades": 4.2}, {"celsius": 250, "log10_per_second": {"r²SCAN+rVV10": 1.1, "CCSD(T) on a cluster": -0.8, "HSE06-D3(BJ)": 0.5, "rev-vdW-DF2": 1.6, "RPBE": 1.4, "ωB97M-V": 0.2}, "spread_in_decades": 2.4}, {"celsius": 600, "log10_per_second": {"r²SCAN+rVV10": 5.5, "CCSD(T) on a cluster": 4.3, "HSE06-D3(BJ)": 5.1, "rev-vdW-DF2": 5.8, "RPBE": 5.6, "ωB97M-V": 4.9}, "spread_in_decades": 1.5}]}, {"of": "Backwards from the path's end over the saddle.", "rates": [{"celsius": 25, "log10_per_second": {"r²SCAN+rVV10": -2.8, "CCSD(T) on a cluster": -4.6, "HSE06-D3(BJ)": -1.8, "rev-vdW-DF2": 0.1, "RPBE": 3.7, "ωB97M-V": -3.6}, "spread_in_decades": 4.7}, {"celsius": 250, "log10_per_second": {"r²SCAN+rVV10": 4.0, "CCSD(T) on a cluster": 3.0, "HSE06-D3(BJ)": 4.6, "rev-vdW-DF2": 5.7, "RPBE": 7.7, "ωB97M-V": 3.6}, "spread_in_decades": 2.7}, {"celsius": 600, "log10_per_second": {"r²SCAN+rVV10": 7.7, "CCSD(T) on a cluster": 7.1, "HSE06-D3(BJ)": 8.0, "rev-vdW-DF2": 8.7, "RPBE": 9.9, "ωB97M-V": 7.4}, "spread_in_decades": 1.6}]}]}, "states": {"about": "All of these are r²SCAN+rVV10's, unless a key names another method. An atom's number is its place in the cell, and a bonded neighbour is any atom within about 1.3 times the sum of the covalent radii, which at a saddle can be a mere contact. Energies count from the surface before the step, with any arriving gas far away. An imaginary wavenumber is from DFT's curvature along a direction that the optimiser's model gave, so its size is a lower limit. Stiff vibrations are the harmonic ones above 1300 cm⁻¹, of the atoms around the reacting bonds alone. A slab's gap and edges are those of the whole thin slab at its k-points, surface states and underside included, so they aren't the material's own. Where a molecule has no bound empty level, its LUMO is a state of its box. The dipole is the whole cell's, and is positive where its positive end is on top.", "in_order": [{"state": "the surface before the step", "is": "a minimum", "lengths_Å": {"Si81–N85": 1.69}, "stiff_vibrations_per_cm": [3551], "bonded_neighbours_Å": {"Si81": "F112 1.59, O78 1.62, O57 1.62, N85 1.69", "N85": "H111 1.01, Si81 1.69, Si61 1.70"}, "bader_charges_e": {"Si81": 3.34, "N85": -2.0}, "gap_eV": {"r²SCAN+rVV10": 5.98, "HSE06-D3(BJ)": 6.91}, "band_edges_from_the_vacuum_eV": {"r²SCAN+rVV10": {"highest_filled": -7.41, "lowest_empty": -1.43}, "HSE06-D3(BJ)": {"highest_filled": -8.2, "lowest_empty": -1.29}}, "dipole_e_Å": 0.06, "angles_deg": {"Si81–N85–Si61": 134}}, {"state": "the arriving gas", "is": "a molecule of HF", "lengths_Å": {"F113–H114": 0.92}, "stiff_vibrations_per_cm": [4095], "bonded_neighbours_Å": {"F113": "H114 0.92", "H114": "F113 0.92"}, "bader_charges_e": {"F113": -0.72, "H114": 0.72}, "homo_lumo_gap_eV": {"r²SCAN+rVV10": 9.73, "HSE06-D3(BJ)": 10.74}}, {"state": "the adsorbed complex", "is": "a minimum off the path, the lowest that was found with the gas whole, which may lie at another site", "energy_eV": -0.68, "lengths_Å": {"F113–H114": 0.95, "H114–O97": 1.66, "F113–H102": 1.86}, "stiff_vibrations_per_cm": [3436, 3552], "bonded_neighbours_Å": {"O97": "H101 0.97, Si73 1.64", "H102": "O98 0.97", "F113": "H114 0.95", "H114": "F113 0.95"}, "bader_charges_e": {"O97": -1.45, "H102": 0.65, "F113": -0.77, "H114": 0.74, "sum over the atoms from the gas": -0.03}, "gap_eV": {"r²SCAN+rVV10": 5.99, "HSE06-D3(BJ)": 6.95}, "dipole_e_Å": -0.13}, {"state": "the path's start", "is": "a minimum", "energy_eV": -0.32, "lengths_Å": {"Si81–F113": 3.31, "N85–H114": 1.86, "F113–H114": 0.94, "Si81–N85": 1.71}}, {"state": "the saddle", "is": "a saddle", "energy_eV": 0.52, "lengths_Å": {"Si81–F113": 2.09, "N85–H114": 1.22, "F113–H114": 1.22, "Si81–N85": 1.81}, "angles_deg": {"H114–F113–Si81": 70, "N85–Si81–F113": 71, "F113–H114–N85": 137, "Si81–N85–H114": 82}, "imaginary_wavenumber_per_cm": 693, "stiff_vibrations_per_cm": [1434, 1795, 3446], "bonded_neighbours_Å": {"Si81": "F112 1.59, F113 2.09, O78 1.61, O57 1.65, N85 1.81", "N85": "H111 1.02, H114 1.22, Si61 1.76, Si81 1.81", "F113": "H114 1.22, Si81 2.09", "H114": "F113 1.22, N85 1.22"}, "bader_charges_e": {"Si81": 3.34, "N85": -1.87, "F113": -0.79, "H114": 0.6, "sum over the atoms from the gas": -0.19}, "gap_eV": {"r²SCAN+rVV10": 6.55, "HSE06-D3(BJ)": 7.63}, "dipole_e_Å": -0.13}, {"state": "the path's end", "is": "a minimum", "energy_eV": -0.53, "lengths_Å": {"Si81–F113": 1.61, "N85–H114": 1.02, "F113–H114": 2.85, "Si81–N85": 2.1}, "stiff_vibrations_per_cm": [1586, 3410, 3496], "bonded_neighbours_Å": {"Si81": "F113 1.61, F112 1.64, O57 1.63, O78 1.65, N85 2.10", "N85": "H111 1.02, H114 1.02, Si61 1.76, Si81 2.10", "F113": "Si81 1.61", "H114": "N85 1.02"}, "bader_charges_e": {"Si81": 3.36, "N85": -1.6, "F113": -0.87, "H114": 0.43, "sum over the atoms from the gas": -0.44}, "gap_eV": {"r²SCAN+rVV10": 6.52, "HSE06-D3(BJ)": 7.62}, "dipole_e_Å": -0.12}]}, "structures": {"about": "Positions in Å of the reacting groups and the atoms that hold them, with the vacuum along +z. The minima and saddles are r²SCAN+rVV10's. The slab is periodic in its plane, so two bonded atoms may be printed a cell apart.", "the path's start": "O57 5.26 11.14 11.62; Si61 7.42 14.10 11.87; O78 3.73 13.11 12.39; Si81 5.05 12.26 12.75; N85 6.37 13.32 13.00; H111 6.91 13.03 13.81; F112 4.83 11.55 14.15; F113 4.86 14.96 14.66; H114 5.39 14.53 14.00", "the saddle": "O57 5.29 11.22 11.64; Si61 7.48 14.05 11.84; O78 3.72 13.10 12.38; Si81 4.98 12.25 12.90; N85 6.57 13.11 13.02; H111 7.23 12.45 13.42; F112 4.72 11.20 14.06; F113 4.92 13.61 14.49; H114 6.00 13.67 13.94", "the path's end": "O57 5.56 11.41 11.67; Si61 7.38 14.23 11.82; O78 3.66 13.18 12.47; Si81 4.80 12.09 12.94; N85 6.12 13.72 12.95; H111 6.53 13.67 13.88; F112 3.78 10.85 13.24; F113 5.30 12.05 14.47; H114 5.45 14.48 12.99"}, "run_times": ["relaxations with the learned potential PET-MAD and D3(BJ) (112 atoms): 49 s on 8 vCPUs (AMD EPYC).", "r²SCAN+rVV10 relaxation, with the learned potential PET-MAD choosing the steps, 11 runs (112 to 114 atoms): 39 to 80 s each on 16 vCPUs (AMD EPYC, Intel Xeon, Intel Xeon 6975P-C).", "r²SCAN+rVV10 single point, with a search for lower electronic states, 14 runs (112 to 114 atoms): 39 to 135 s each on 16 vCPUs (AMD EPYC, Intel Xeon, Intel Xeon 6975P-C).", "search for the lowest product with the learned potential PET-MAD and D3(BJ), 2 runs (114 atoms): 193 to 389 s each on 16 vCPUs (AMD EPYC).", "search for the step's paths with the learned potential PET-MAD and D3(BJ) (114 atoms): 677 s on 16 vCPUs (AMD EPYC).", "starts for a second search with the learned potential PET-MAD and D3(BJ) (114 atoms): 140 s on 8 vCPUs (Intel Xeon).", "searches for saddles and their ends with a learned potential, and not DFT (114 atoms): 30 s on one shared H100.", "single points on a second search's paths with the learned potential PET-MAD and D3(BJ) (114 atoms): 92 s on 4 vCPUs (Intel Xeon).", "r²SCAN+rVV10 relaxation of a molecule in the DFT code, with the learned potential PET-MAD choosing the steps (2 atoms): 11 s on 8 vCPUs (AMD EPYC).", "r²SCAN+rVV10 single point of a molecule in the DFT code, with a search for lower electronic states (2 atoms): 17 s on 8 vCPUs (AMD EPYC).", "r²SCAN+rVV10 search for saddles and their ends in the DFT code, with the learned potential PET-MAD choosing the steps (114 atoms): 453 s on 16 vCPUs (AMD EPYC).", "first guesses at the step's saddles with the learned potential PET-MAD and D3(BJ) (114 atoms): 232 s on 16 vCPUs (AMD EPYC).", "relaxations with a learned potential, and not DFT (114 atoms): 52 s on one shared H100.", "checks of the proposed structures with the learned potential PET-MAD and D3(BJ) (114 atoms): 22 s on 8 vCPUs (Intel Xeon).", "rev-vdW-DF2 single point, with a search for lower electronic states, 2 runs (112 to 114 atoms): 85 to 106 s each on 16 vCPUs (Intel Xeon).", "RPBE single point, with a search for lower electronic states, 2 runs (112 to 114 atoms): 28 to 48 s each on 16 vCPUs (Intel Xeon).", "HSE06-D3(BJ) single point, with a search for lower electronic states, 2 runs (112 to 114 atoms): 150 to 230 s each on 16 vCPUs (AMD EPYC).", "ωB97M-V single point, with a search for lower electronic states, 2 runs (112 to 114 atoms): 611 to 1,248 s each on 16 vCPUs (AMD EPYC, Intel Xeon).", "rev-vdW-DF2 single point of a molecule in the DFT code, with a search for lower electronic states (2 atoms): 9 s on 8 vCPUs (AMD EPYC).", "RPBE single point of a molecule in the DFT code, with a search for lower electronic states (2 atoms): 6 s on 8 vCPUs (AMD EPYC).", "HSE06-D3(BJ) single point of a molecule in the DFT code, with a search for lower electronic states (2 atoms): 12 s on 8 vCPUs (AMD EPYC).", "ωB97M-V single point of a molecule in the DFT code, with a search for lower electronic states (2 atoms): 30 s on 8 vCPUs (AMD EPYC).", "rev-vdW-DF2 single points on 3 structures in the DFT code, with a search for lower electronic states (114 atoms): 219 s on 16 vCPUs (AMD EPYC 9755).", "RPBE single points on 3 structures in the DFT code, with a search for lower electronic states (114 atoms): 111 s on 16 vCPUs (AMD EPYC 9755).", "HSE06-D3(BJ) single points on 3 structures in the DFT code, with a search for lower electronic states (114 atoms): 37 s on one H100.", "ωB97M-V single points on 3 structures in the DFT code, with a search for lower electronic states (114 atoms): 70 s on one H100.", "r²SCAN+rVV10 force constants by finite differences in the DFT code, 4 runs (112 to 114 atoms): 323 to 946 s each on 16 vCPUs (AMD EPYC, AMD EPYC 9755).", "r²SCAN+rVV10 force constants by finite differences in the DFT code (2 atoms): 25 s on 8 vCPUs (AMD EPYC).", "single points of a molecule or a capped cluster in HSE06-D3(BJ), ωB97M-V, r²SCAN+rVV10, in a triple-zeta basis, in the DFT code, 6 runs (2 to 14 atoms): 3 to 32 s each on 8 vCPUs (AMD EPYC, AMD EPYC 9755, Intel Xeon).", "CCSD(T) of a molecule or a capped cluster in a triple-zeta basis, with MP2 in a quadruple-zeta one, in the DFT code, 5 runs (12 to 14 atoms): 26 to 58 s each on 16 vCPUs (AMD EPYC, AMD EPYC 9755, Intel Xeon).", "CCSD(T) of a molecule or a capped cluster in a triple-zeta basis, with MP2 in a quadruple-zeta one, in the DFT code (2 atoms): 4 s on 8 vCPUs (AMD EPYC)."]}